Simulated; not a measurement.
{"title": "A matched pair for the selective deposition of Ru: Ru(tmm)(CO)₃, with BuPO₃H₂ as the inhibitor, on oxidised Co and on SiO₂", "precursor": "Ru(tmm)(CO)₃ [tricarbonyl(trimethylenemethane)ruthenium]", "inhibitor": "BuPO₃H₂ [butylphosphonic acid]", "co-reactant": "H₂ [hydrogen]", "series": ["Selective deposition: Ru(tmm)(CO)₃ [tricarbonyl(trimethylenemethane)ruthenium], after BuPO₃H₂ [butylphosphonic acid], on two surfaces. The first is each member in turn, and the second is amorphous SiO₂ with 4.1 OH per nm²", "Selective deposition: Ru(tmm)(CO)₃ [tricarbonyl(trimethylenemethane)ruthenium], after each inhibitor, on two surfaces. The first is wurtzite CoO(0001) with 5.7 bridging OH per nm² (a model of cobalt's native oxide), and the second is amorphous SiO₂ with 4.1 OH per nm²"], "method": "Plane-wave PAW DFT, on periodic slabs. Learned potentials quenched any glass and proposed the poses and paths, and r²SCAN+rVV10 refined the lowest, so it gives the structures, bond lengths and charges. The other functionals' energies are single points on those structures, with hybrids only where the slab has a gap. A lower pose or path may exist, and only a few sorts of first reaction were searched. On a layer those were up to three sorts at what is left of the surface, and one attack on the inhibitor.", "known_errors": "Such calculations failed our test of whether they predict a measured selectivity. A kinetic rule, which we fixed beforehand, turned their energies into a call of growth on one surface, on the other, or with no selectivity. It was right for 22 of 50 published cases (44%), where always saying “no selectivity” is right for 25. Of the 25 selective cases it got 6 and had 3 backwards, and it called 9 of the other 25 selective. Where all the functionals agreed it was right for 19 of 38. On 24 further cases it got 11, as does that same guess. This tests the slabs, the energies and that rule together, and says nothing of any one energy's accuracy. The simpler comparisons of rates that are given here weren't tested themselves, and neither they nor the methods' agreement should be read as a forecast of whether or where a film grows. Each surface is one small, ideal patch, which is taken to stay as it is. A rate is that of the most reactive site that was found, however scarce, so a face with few such sites can seem as reactive as one with many. Steps, grain boundaries, dirt, later reactions, the precursor's decomposition in the gas and the growth of nuclei are left out, so a ratio of first steps' rates isn't a film's selectivity. This method's transition states missed our check against measurements: r²SCAN+rVV10 put 18 of 19, mostly of small molecules on silicon and metals, lower against the gas than experiments do, and was off by 0.38 eV on average (76% of their mean size, or 3.7 decades in a rate at 250 °C), and rev-vdW-DF2 by 0.30 eV (59%). A second check judged r²SCAN+rVV10's mean errors by pass marks that we fixed beforehand. Its measurements are mostly of small molecules, and its desorptions mostly of weakly bound ones, near 200 K. The 55 free-energy barriers to desorption from metals were 22% off, mostly too high, which passes, but is no better than guessing one value for all (rev-vdW-DF2 was 30% off, mostly too low, and misses). Without Au and Ag r²SCAN+rVV10's error is 32%, which would miss. The 31 on bare oxides and graphite were 18% off, which passes (rev-vdW-DF2 was 29% off, and misses). The 20 prefactors of desorption were 1.5 decades off, mostly too high, which only just passes, but is no better than guessing one value for all. The 16 free-energy barriers to a first reaction on metals were 26% off, mostly too low, which misses (rev-vdW-DF2 was 26% off, mostly too low, and misses). The 14 free-energy barriers to a layer's decomposition on metals were 51% off, mostly too high, which misses, and is no better than guessing one value for all (rev-vdW-DF2 was 50% off, and misses). The worst was four times too high, in a perfect layer that left its fragments no free site, and 3 more layers gave no value. The 10 chances that a precursor reacts at a collision were 4.2 decades off, too high in 8, which misses, and is no better than guessing one value for all (rev-vdW-DF2 was 4.0 decades off, too high in 8, and misses). About half of those references are our estimates from the dose that saturates a face, whereas the calculation is for its best site. The 12 chances that H₂ or CH₄ reacts at a collision with a metal were 1.6 decades off, too high in 12, which passes (rev-vdW-DF2 was 1.0 decades off, too high in 10, and passes). The 43 full layers' densities were 27% off, which misses. On metals the outcome was right for 42 of 43 molecules that react on heating, and 18 of 27 that leave whole, which misses. Another 5 of its slowest cases hadn't ended. No rate was checked for a precursor of Mo, Ru or Hf, on a native oxide, or for any precursor on a layer. On the cobalt oxide, rev-vdW-DF2 and optB88-vdW nearly close the slab's gap (to 0.1 and 0.2 eV, against 0.9 in r²SCAN+rVV10 and 2.6 in HSE06-D3(BJ)), so their values there deserve less trust. For two layers' loss by heat they put the products 0.4 to 1.1 eV (18 to 36%) below r²SCAN+rVV10's, where HSE06-D3(BJ) put them 0.3 eV above. The SiO₂ slab isn't in its lowest form. The values here count from the slab as it was prepared, unless they say otherwise.", "definitions": "Energies are electronic ones, in eV, with no zero-point term. A binding energy, a top and a reaction energy count from the surface and the molecule apart, and are negative where they lie lower. A reaction's top is its highest saddle, or what stands in for one, and its products may lie higher still. Its barrier is that top above the whole molecule's bound state, as it's given. No barrier was searched between that state and the gas or a path's start, so the desorption barrier is taken as the binding's size. A reaction's values are those of the site where its path was followed, and its product may lie lower at another. A table of the fastest reaction's rates takes each method's own fastest at each temperature. But on a layer each reaction's way in from the gas was followed too, and gives the top where it's the harder step. A layer's loss counts from the intact layer, with any co-reactant apart. It's that of one of the better-held molecules, so a weaker one may go sooner, and the last ones later. A method that has no value for it is given r²SCAN+rVV10's in the fates. Those and the uptakes are a freshly dosed layer's, before any co-reactant. A star marks what is bound to the surface, and ·H a molecule or ligand that has taken up a hydrogen.", "rates": {"about": "Rates are by transition-state theory, from each named method's energies on r²SCAN+rVV10's structures, with a value for each temperature. The spread is the range of the methods' logarithms. rev-vdW-DF2 and optB88-vdW are close kin, so their agreement shows little. Gases are ideal, with their translation, rigid rotation, symmetry number and spin. Calculated vibrations are r²SCAN+rVV10's harmonic ones, of the whole molecule and of the surface's light atoms that it engages. A small imaginary one counts as real, and any under 50 cm⁻¹ is raised to that. Vibrations from the clean face are r²SCAN+rVV10's harmonic ones for the same sort of state without the inhibitor, so they leave out any entropy that crowding takes. Estimated vibrations come from a rule of ours, which turns a gas's rigid motions into soft vibrations and is fitted to calculated ones, so their prefactors are only typical ones. On 919 calculated states, most of them outside that fit, it misses the free energy's thermal part by 12% on average (about 13-fold in a rate at 280 °C), and by far more with bulky ligands, so it's shifted to match a like calculated state where there is one. For a bulky precursor that is bonded or reacting on an insulator's layer, that shift instead comes from fits of ours to how tightly its structure is held, made on about 4,000 calculated states. With each face left out in turn, they miss those states' thermal part by 5% on average (about threefold in a rate at 250 °C). They're less sure in the most crowded states, and at a top that is no saddle. Every site is taken to cover 0.2 nm², to match the calculated one, to ignore its neighbours and to trap each molecule that strikes it while it's empty. Desorption follows from that by detailed balance. “At once” marks a constant over kT/h, about 10¹³ s⁻¹, where this theory fails and no spread is given. A reaction's rate is how fast an unreacted site is converted for good, if that were its only reaction. A product can fall back until its by-product leaves, or until a further step uses it up, which is assumed to take a second. Only the time that a site spends unreacted is counted, so a rate can exceed that step's. A reaction with no barrier, whose product lies below the bound molecule, is taken straight from the gas, with no wait as that molecule, so its rate is an upper limit. A layer's group that leaves as a molecule counts as lost only once it's in the gas. The rate includes the wait for a molecule, so it can't exceed the collisions, and methods that all reach that limit may still differ on the barrier. Tunnelling, other conformers and a weakly bound molecule's free gliding are left out, so the spread isn't the whole error. These are single steps on an ideal face, and not rates of growth.", "celsius": [150, 250, 350], "pressures_Pa": {"precursor": 10, "inhibitor": 100, "co-reactant": 100}}, "surfaces": {"oxidised Co": {"is": "wurtzite CoO(0001) with 5.7 bridging OH per nm² (a model of cobalt's native oxide)", "note": "A real native oxide is disordered, has the metal beneath it, and is closer to Co(OH)₂ and rock-salt CoO, whose Co has six bonds. Wurtzite stands in for those because a rock-salt slab had several orbital states within about 0.1 eV, between which repeated runs differed. No Hubbard U is applied to Co.", "slab's_band_edges_from_the_vacuum_eV": {"r²SCAN+rVV10": {"highest_filled": -4.19, "lowest_empty": -3.25}, "HSE06-D3(BJ)": {"highest_filled": -5.26, "lowest_empty": -2.65}}}, "SiO₂": {"is": "amorphous SiO₂ with 4.1 OH per nm²", "note": "This is one patch of 1.5 nm² of one glass, whose sites differ from each other and from other patches'. It has strained small rings, and hollows about 5 Å deep.", "its_form_here": "These are the values of another form of the surface, 0.02 eV below the prepared one in r²SCAN+rVV10, to which it relaxed once a molecule was taken off.", "slab's_band_edges_from_the_vacuum_eV": {"r²SCAN+rVV10": {"highest_filled": -7.92, "lowest_empty": -1.73}, "HSE06-D3(BJ)": {"highest_filled": -8.86, "lowest_empty": -1.55}}}}, "precursor_on_the_clean_surfaces": {"oxidised Co": {"cell": "1.40 nm², 120 atoms before the gas, 1×1 k-points and 540 eV", "whole_molecule": {"held_by": "no bond or hydrogen bond, going by distances", "shortest_distances_Å": {"its H to the face's Co": 2.53}, "bader_charge_of_the_bound_molecule_e": -0.04, "binding_energy_eV": {"r²SCAN+rVV10": -0.68, "rev-vdW-DF2": -0.44, "optB88-vdW": -0.66, "HSE06-D3(BJ)": -0.67, "spread": "0.24 eV (35%)"}, "vibrations": "calculated", "desorption": {"log10_prefactor_per_second_at_250_C": 17.1, "log10_rate_constant_per_second": {"r²SCAN+rVV10": [10.3, 11.6, 12.4], "rev-vdW-DF2": ["at once", "at once", "at once"], "optB88-vdW": [10.5, 11.7], "HSE06-D3(BJ)": [10.3, 11.6, 12.5]}}}, "fastest_reaction_by_r²SCAN+rVV10_at_250_C": {"equation": "Ru(tmm)(CO)₃ → C₇H₅O₃Ru* + H*, by C–H scission, and then H₂O leaves to the gas, taking the face's OH with it", "sort": "scission of one of its C–H bonds", "lengths_at_its_top_Å": {"C–H, parting": 1.42, "H–O, forming": 1.23, "C–Co, forming": 2.12}, "barrier_eV": {"r²SCAN+rVV10": 0.91, "rev-vdW-DF2": 0.77, "optB88-vdW": 0.86, "HSE06-D3(BJ)": 0.93, "spread": "0.16 eV (18%)"}, "top_eV": {"r²SCAN+rVV10": 0.23, "rev-vdW-DF2": 0.33, "optB88-vdW": 0.2, "HSE06-D3(BJ)": 0.26, "spread": "0.13 eV (57%)"}, "desorption_barrier_of_the_by_product_eV": {"r²SCAN+rVV10": 1.34, "rev-vdW-DF2": 1.1, "optB88-vdW": 1.15, "HSE06-D3(BJ)": 1.38, "spread": "0.28 eV (21%)"}, "vibrations": "calculated and estimated", "log10_prefactor_per_second_at_250_C": 12.5}, "other_reactions": [{"equation": "O–H* + Ru(tmm)(CO)₃ → O–Ru(CO)₃(tmm·H)*"}, {"equation": "Ru(tmm)(CO)₃ → Ru(tmm)(CO)₂* + CO"}]}, "SiO₂": {"cell": "1.45 nm², 101 atoms before the gas, 1×1 k-points and 540 eV", "whole_molecule": {"held_by": "1 hydrogen bond between its O and the face's H", "shortest_distances_Å": {"its O to the face's H": 2.04}, "bader_charge_of_the_bound_molecule_e": 0.04, "binding_energy_eV": {"r²SCAN+rVV10": -0.86, "rev-vdW-DF2": -0.73, "optB88-vdW": -1.06, "HSE06-D3(BJ)": -0.93, "ωB97M-V": -0.89, "spread": "0.33 eV (38%)"}, "vibrations": "calculated", "desorption": {"log10_prefactor_per_second_at_250_C": 17.6, "log10_rate_constant_per_second": {"r²SCAN+rVV10": [8.8, 10.5, 11.6], "rev-vdW-DF2": [10.3, 11.7, 12.7], "optB88-vdW": [6.3, 8.5, 9.9], "HSE06-D3(BJ)": [7.9, 9.8, 11.0], "ωB97M-V": [8.4, 10.2, 11.4], "spread": [4.0, 3.2, 2.8]}}}, "fastest_reaction_by_r²SCAN+rVV10_at_250_C": {"equation": "O–H* + Ru(tmm)(CO)₃ → O–Ru(CO)₃(tmm·H)*", "doubts": ["Some of these results are doubtful; see the notes after them."], "sort": "addition of the face's O–H to its tmm ligand and its Ru", "lengths_at_its_top_Å": {"O–H, parting": 1.51, "H–C, forming": 1.3, "Ru–O, forming": 3.41}, "bader_charge_of_the_gas's_atoms_at_its_end_e": 0.73, "barrier_eV": {"r²SCAN+rVV10": 1.03, "rev-vdW-DF2": 0.96, "optB88-vdW": 0.96, "HSE06-D3(BJ)": 1.05, "ωB97M-V": 1.02, "spread": "0.09 eV (9%)"}, "top_eV": {"r²SCAN+rVV10": 0.17, "rev-vdW-DF2": 0.24, "optB88-vdW": -0.1, "HSE06-D3(BJ)": 0.12, "ωB97M-V": 0.13, "spread": "0.34 eV (200%)"}, "vibrations": "calculated", "log10_prefactor_per_second_at_250_C": 12.0, "notes_on_the_results": {"doubts": ["By r²SCAN+rVV10 at 250 °C its product mostly falls back, so its rate rests on the assumed further step, and would be higher if that is quicker.", "Its reaction energy is that of a lower form of the product, to which no way was calculated."]}}, "other_reactions": [{"equation": "Ru(tmm)(CO)₃ → Ru(tmm)(CO)₂* + CO", "doubts": ["Some of these results are doubtful; see the notes after them."], "notes_on_the_results": {"doubts": ["Its saddle is very loose, or another motion's."]}}]}}, "inhibitor_on_the_clean_surfaces": {"oxidised Co": {"cell": "1.40 nm², 120 atoms before the gas, 1×1 k-points and 540 eV", "whole_molecule": {"held_by": "2 bonds between its O and the face's Co, 2 hydrogen bonds between its H and the face's O and 1 hydrogen bond between its O and the face's H", "shortest_distances_Å": {"its O to the face's Co": 2.18, "its H to the face's O": 1.42, "its O to the face's H": 2.2}, "its_most_stretched_bond": "O–H, by 12%", "bader_charge_of_the_bound_molecule_e": -0.08, "binding_energy_eV": {"r²SCAN+rVV10": -2.22, "rev-vdW-DF2": -1.75, "optB88-vdW": -1.98, "HSE06-D3(BJ)": -2.17, "spread": "0.47 eV (21%)"}, "vibrations": "calculated", "desorption": {"log10_prefactor_per_second_at_250_C": 20.9, "log10_rate_constant_per_second": {"r²SCAN+rVV10": [-5.6, -0.5, 2.9], "rev-vdW-DF2": [0.0, 4.0, 6.7], "optB88-vdW": [-2.8, 1.8, 4.8], "HSE06-D3(BJ)": [-5.0, 0.0, 3.3], "spread": [5.6, 4.5, 3.8]}}}, "fastest_reaction_by_r²SCAN+rVV10_at_250_C": {"equation": "OH* + BuPO₃H₂ → O₂P(OH)Bu* + H₂O", "doubts": ["Some of these results are doubtful; see the notes after them."], "sort": "condensation of its O–H with the face's O–H group", "reaction_energy_with_the_by_product_in_the_gas_eV": {"r²SCAN+rVV10": -1.37, "rev-vdW-DF2": -1.14, "optB88-vdW": -1.29, "HSE06-D3(BJ)": -1.47, "spread": "0.33 eV (24%)"}, "the_same_with_the_product_settled_to_a_lower_form_which_the_rates_do_not_use_eV": {"r²SCAN+rVV10": -1.55, "rev-vdW-DF2": -1.3, "optB88-vdW": -1.49, "HSE06-D3(BJ)": -1.67, "spread": "0.37 eV (24%)"}, "desorption_barrier_of_the_by_product_eV": {"r²SCAN+rVV10": 1.36, "rev-vdW-DF2": 1.14, "optB88-vdW": 1.19, "HSE06-D3(BJ)": 1.29, "spread": "0.22 eV (16%)"}, "vibrations": "calculated and estimated", "notes_on_the_results": {"doubts": ["No barrier was found on the path to its product, so its rate is an upper limit."]}}, "log10_rate_of_the_fastest_reaction_per_site_per_second": {"r²SCAN+rVV10": [5.3, 5.3, 5.3], "rev-vdW-DF2": [5.3, 5.3, 5.3], "optB88-vdW": [5.3, 5.3, 5.3], "HSE06-D3(BJ)": [5.3, 5.3, 5.3], "spread": [0.0, 0.0, 0.0]}, "other_reactions": [{"equation": "BuPO₃H₂ → O₂P(OH)Bu* + H*, by O–H scission", "doubts": ["Some of these results are doubtful; see the notes after them."], "r²SCAN+rVV10": {"reaction_energy_eV": -2.9}, "notes_on_the_results": {"doubts": ["No barrier was found.", "Its reaction energy is that of a lower form of the product, to which no way was calculated."]}}]}, "SiO₂": {"cell": "1.45 nm², 101 atoms before the gas, 1×1 k-points and 540 eV", "whole_molecule": {"held_by": "2 hydrogen bonds between its O and the face's H and 2 hydrogen bonds between its H and the face's O", "shortest_distances_Å": {"its O to the face's H": 1.61, "its H to the face's O": 1.77}, "bader_charge_of_the_bound_molecule_e": 0.02, "binding_energy_eV": {"r²SCAN+rVV10": -1.62, "rev-vdW-DF2": -1.52, "optB88-vdW": -1.73, "HSE06-D3(BJ)": -1.7, "ωB97M-V": -1.57, "spread": "0.21 eV (13%)"}, "vibrations": "calculated", "desorption": {"log10_prefactor_per_second_at_250_C": 20.7, "log10_rate_constant_per_second": {"r²SCAN+rVV10": [2.3, 5.8, 8.2], "rev-vdW-DF2": [3.5, 6.8, 9.0], "optB88-vdW": [1.0, 4.8], "HSE06-D3(BJ)": [1.3, 5.0, 7.5], "ωB97M-V": [2.9, 6.3, 8.6]}}}, "fastest_reaction_by_r²SCAN+rVV10_at_250_C": {"equation": "OH* + BuPO₃H₂ → O₂P(OH)Bu* + H₂O", "sort": "condensation of its O–H with the face's O–H group", "lengths_at_its_top_Å": {"O–H, parting": 1.57, "Si–O, parting": 2.0, "H–O, forming": 1.0, "Si–O, forming": 1.71}, "barrier_eV": {"r²SCAN+rVV10": 0.97, "rev-vdW-DF2": 1.0, "optB88-vdW": 1.03, "HSE06-D3(BJ)": 1.06, "ωB97M-V": 0.96, "spread": "0.10 eV (10%)"}, "top_eV": {"r²SCAN+rVV10": -0.66, "rev-vdW-DF2": -0.52, "optB88-vdW": -0.7, "HSE06-D3(BJ)": -0.65, "ωB97M-V": -0.61, "spread": "0.18 eV (27%)"}, "reaction_energy_with_the_by_product_in_the_gas_eV": {"r²SCAN+rVV10": -0.85, "rev-vdW-DF2": -0.8, "optB88-vdW": -0.96, "HSE06-D3(BJ)": -0.97, "ωB97M-V": -0.88, "spread": "0.17 eV (20%)"}, "the_same_with_the_product_settled_to_a_lower_form_which_the_rates_do_not_use_eV": {"r²SCAN+rVV10": -1.06, "optB88-vdW": -1.19, "HSE06-D3(BJ)": -1.18, "ωB97M-V": -1.04}, "desorption_barrier_of_the_by_product_eV": {"r²SCAN+rVV10": 0.46, "rev-vdW-DF2": 0.36, "optB88-vdW": 0.41, "HSE06-D3(BJ)": 0.38, "ωB97M-V": 0.41, "spread": "0.10 eV (22%)"}, "vibrations": "calculated", "log10_prefactor_per_second_at_250_C": 12.1}, "log10_rate_of_the_fastest_reaction_per_site_per_second": {"r²SCAN+rVV10": [0.5, 2.1, 1.3], "rev-vdW-DF2": [0.1, 0.9, 0.2], "optB88-vdW": [-0.2, 2.0, 1.7], "HSE06-D3(BJ)": [-0.6, 1.7, 1.2], "ωB97M-V": [0.6, 1.7, 0.9], "spread": [1.2, 1.2, 1.5]}, "other_reactions": [{"equation": "BuPO₃H₂ → O₂P(OH)Bu* + H*, by O–H scission, opening one of the face's Si–O bonds", "doubts": ["Some of these results are doubtful; see the notes after them."], "r²SCAN+rVV10": {"reaction_energy_eV": -1.45}, "notes_on_the_results": {"doubts": ["At 250 °C its product mostly falls back.", "Its top has no imaginary vibration among the atoms that were moved, so it's very flat, or needs more of the face to move.", "Its reaction energy is that of a lower form of the product, to which no way was calculated."]}}]}}, "inhibitor_layers": {"oxidised Co": {"form": "a layer of PC₄H₁₀O₃ and H from BuPO₃H₂, held by O–Co bonds (BuPO₃H₂ → PC₄H₁₀O₃* + H*)", "doubts": ["Some of these results are doubtful; see the notes after them."], "molecules_in_the_cell": 4, "molecules_per_nm2": 2.8, "height_Å": 6.7, "bonds_to_the_face": {"O–Co": {"mean_Å": 2.04}}, "hydrogen_bonds": {"the face's O–H to its O": {"for_each_molecule": 3.5, "mean_Å": 1.71}, "its O–H to the face's O": {"for_each_molecule": 0.2, "mean_Å": 1.76}}, "share_of_the_face_hidden_from_above": 0.88, "widest_opening_from_above_Å": 1.6, "face's_protons_left_in_the_cell": {"O–H": 15}, "energy_of_adding_the_first_eV": {"r²SCAN+rVV10": -3.22, "rev-vdW-DF2": -2.78, "optB88-vdW": -3.01, "HSE06-D3(BJ)": -3.38, "spread": "0.60 eV (19%)"}, "loss_by_heat": {"equation": "C₄H₉O₃P* + H* → C₄H₁₀ + O₃P*", "doubts": ["Some of these results are doubtful; see the notes after them."], "reaction_energy_with_the_by_product_in_the_gas_eV": {"r²SCAN+rVV10": 2.42, "rev-vdW-DF2": 1.68, "optB88-vdW": 1.87, "HSE06-D3(BJ)": 4.14, "spread": "2.46 eV (102%)"}, "vibrations": "calculated", "notes_on_the_results": {"doubts": ["The layer is crowded, in that its weakest molecule gains 0.6 eV less than a lone one in r²SCAN+rVV10. Any one molecule's loss can relieve that, so a fast loss may only thin the layer."]}}, "loss_by_H₂": {"equation": "C₄H₉O₃P* + H* + H₂ → BuPO₃H₂ + H* (one of its paths)", "doubts": ["Some of these results are doubtful; see the notes after them."], "note": "In r²SCAN+rVV10 its top is crossed far faster than this, and the rate is set by the escape of what leaves.", "reaction_energy_with_the_by_product_adsorbed_eV": {"r²SCAN+rVV10": 1.15, "rev-vdW-DF2": 0.85, "optB88-vdW": 0.91, "HSE06-D3(BJ)": 1.25, "spread": "0.40 eV (35%)"}, "vibrations": "calculated", "notes_on_the_results": {"doubts": ["The layer is crowded, in that its weakest molecule gains 0.6 eV less than a lone one in r²SCAN+rVV10. Any one molecule's loss can relieve that, so a fast loss may only thin the layer."]}}, "notes_on_the_results": {"doubts": ["A proton moved as the first molecule relaxed, so that its energy is that of PC₄H₉O₃, and not quite its equation's.", "The layer with a hole lies 0.5 eV above the best packing of as many molecules, and one of its face's atoms is 1.9 Å from its place on the clean face. So the hole may be more reactive than a site that was never filled."]}}, "SiO₂": {"form": "a layer of PC₄H₁₀O₃ from BuPO₃H₂, held by O–Si bonds, in place of some of the face's OH (BuPO₃H₂ + OH* → PC₄H₁₀O₃* + H₂O)", "molecules_in_the_cell": 5, "molecules_per_nm2": 3.4, "height_Å": 6.0, "bonds_to_the_face": {"O–Si": {"for_each_molecule": 1.0, "mean_Å": 1.62}}, "hydrogen_bonds": {"the face's O–H to its O": {"for_each_molecule": 0.2, "mean_Å": 1.59}, "its O–H to the face's O": {"for_each_molecule": 0.2, "mean_Å": 1.89}}, "share_of_the_face_hidden_from_above": 0.88, "widest_opening_from_above_Å": 2.2, "widest_opening_with_one_missing_Å": 2.9, "face's_protons_left_in_the_cell": {"O–H": 1}, "energy_of_adding_the_first_eV": {"r²SCAN+rVV10": -1.03, "rev-vdW-DF2": -1.0, "optB88-vdW": -1.17, "HSE06-D3(BJ)": -1.16}, "loss_by_heat": {"equation": "C₄H₁₀O₃P* + H* → BuPO₃H₂", "doubts": ["Some of these results are doubtful; see the notes after them."], "note": "In r²SCAN+rVV10 its top is crossed far faster than this, and the rate is set by the escape of what leaves.", "reaction_energy_with_the_by_product_in_the_gas_eV": {"r²SCAN+rVV10": 3.76, "rev-vdW-DF2": 3.46, "optB88-vdW": 3.73, "HSE06-D3(BJ)": 3.72, "ωB97M-V": 3.72, "spread": "0.30 eV (8%)"}, "vibrations": "calculated", "notes_on_the_results": {"doubts": ["The layer is crowded, in that its weakest molecule gains 0.4 eV less than a lone one in r²SCAN+rVV10. Any one molecule's loss can relieve that, so a fast loss may only thin the layer.", "At the end of the path of C₄H₁₀O₃P* + H* → BuPO₃H₂, what should leave has given a proton away, and is still bonded to the face's Si. So that state isn't the equation's products, and no energy is given for those on the surface."]}}, "loss_by_H₂": {"equation": "C₄H₁₀O₃P* + H₂ → BuPO₃H₂ + H*", "doubts": ["Some of these results are doubtful; see the notes after them."], "vibrations": "calculated", "notes_on_the_results": {"doubts": ["The layer is crowded, in that its weakest molecule gains 0.4 eV less than a lone one in r²SCAN+rVV10. Any one molecule's loss can relieve that, so a fast loss may only thin the layer."]}}}}, "precursor_on_a_full_layer": {"oxidised Co": {"cell": "1.40 nm², with 196 atoms in the slab and its layer, 1×1 k-points and a cutoff of 540 eV", "whole_molecule": {"held_by": "no bond or hydrogen bond, going by distances", "shortest_distances_Å": {"its H to an inhibitor's H": 2.17}, "height_of_its_Ru_above_the_undisturbed_layer's_highest_heavy_atom_Å": -0.6, "bader_charge_of_the_bound_molecule_e": 0.0, "binding_energy_eV": {"r²SCAN+rVV10": -0.62, "rev-vdW-DF2": -0.52, "optB88-vdW": -0.86, "HSE06-D3(BJ)": -0.62, "spread": "0.34 eV (55%)"}, "vibrations": "estimated", "desorption": {"log10_prefactor_per_second_at_250_C": 17.6, "log10_rate_constant_per_second": {"r²SCAN+rVV10": [11.5, 12.7, "at once"], "rev-vdW-DF2": [12.7, "at once", "at once"], "optB88-vdW": [8.7, 10.4, 11.5], "HSE06-D3(BJ)": [11.5, "at once"]}}}, "fastest_reaction_by_r²SCAN+rVV10_at_250_C": {"equation": "O–H* + Ru(tmm)(CO)₃ → O–Ru(CO)₃(tmm·H)*", "doubts": ["Some of these results are doubtful; see the notes after them."], "sort": "addition of the face's O–H to its tmm ligand and its Ru", "lengths_at_its_top_Å": {"O–H, parting": 0.97, "H–C, forming": 2.89, "Ru–O, forming": 2.61}, "reaction_energy_eV": {"rev-vdW-DF2": -0.36, "optB88-vdW": -0.8, "HSE06-D3(BJ)": -0.15}, "vibrations": "estimated", "notes_on_the_results": {"doubts": ["By r²SCAN+rVV10 at 250 °C its product mostly falls back, so its rate rests on the assumed further step, and would be higher if that is quicker.", "Its saddle wasn't followed down to the reactants and the products.", "Its product is a neutral RuC₇H₈O₄ with no bond to the face or the layer, which could desorb. That wasn't calculated, so its rate isn't that of anything's staying, and leaves out any escape before that product falls back.", "The search drew one of the face's own O atoms 2.0 Å up, and the energies include that. No barrier to that was calculated.", "The search drew one of the face's own O atoms 3.0 Å up in the products, and the energies include that. No barrier to that was calculated.", "Other bonds changed too, or an inhibitor was pushed up, and the energies include that."]}}, "log10_rate_of_the_fastest_reaction_per_site_per_second": {"rev-vdW-DF2": [-10.9, -11.5, -11.9], "optB88-vdW": [-5.6, -7.2, -8.3], "HSE06-D3(BJ)": [-13.4, -13.6, -11.6]}, "other_reactions": [{"equation": "Ru(tmm)(CO)₃ → Ru(tmm)(CO)₂* + CO", "doubts": ["Some of these results are doubtful; see the notes after them."], "r²SCAN+rVV10": {"reaction_energy_with_the_by_product_in_the_gas_eV": 1.79}, "notes_on_the_results": {"doubts": ["Its product is a neutral RuC₆H₈O₃ with no bond to the face or the layer, which could desorb. That wasn't calculated, so its rate isn't that of anything's staying, and leaves out any escape before that product falls back."]}}, {"equation": "[C₄H₁₀O₃P]* + Ru(tmm)(CO)₃ → [C₄H₁₀O₃P]Ru(tmm)(CO)₂* + CO, where the inhibitor's group is in square brackets", "doubts": ["Some of these results are doubtful; see the notes after them."], "r²SCAN+rVV10": {"reaction_energy_with_the_by_product_in_the_gas_eV": 0.83}, "notes_on_the_results": {"doubts": ["Its saddle wasn't followed down to the reactants and the products."]}}]}, "SiO₂": {"cell": "1.45 nm², with 181 atoms in the slab and its layer, 1×1 k-points and a cutoff of 540 eV", "whole_molecule": {"held_by": "no bond or hydrogen bond, going by distances", "shortest_distances_Å": {"its H to an inhibitor's O": 2.42}, "height_of_its_Ru_above_the_undisturbed_layer's_highest_heavy_atom_Å": -0.8, "bader_charge_of_the_bound_molecule_e": -0.01, "binding_energy_eV": {"r²SCAN+rVV10": -0.77, "rev-vdW-DF2": -0.65, "optB88-vdW": -0.97, "HSE06-D3(BJ)": -0.75, "ωB97M-V": -0.83, "spread": "0.32 eV (42%)"}, "vibrations": "estimated", "desorption": {"log10_prefactor_per_second_at_250_C": 17.6, "log10_rate_constant_per_second": {"r²SCAN+rVV10": [11.0, 12.3, "at once"], "rev-vdW-DF2": [12.4, "at once", "at once"], "optB88-vdW": [8.6, 10.3, 11.5], "HSE06-D3(BJ)": [11.2, 12.5, "at once"], "ωB97M-V": [10.3, 11.7]}}}, "fastest_reaction_by_r²SCAN+rVV10_at_250_C": {"equation": "[C₄H₁₀O₃P]* + Ru(tmm)(CO)₃ → [C₄H₁₀O₃P]Ru(tmm)(CO)₂* + CO, where the inhibitor's group is in square brackets", "doubts": ["Some of these results are doubtful; see the notes after them."], "sort": "an attack at a lone pair of the inhibitor's O", "lengths_at_its_top_Å": {"Ru–C, parting": 2.68, "Ru–O, forming": 2.78}, "reaction_energy_with_the_by_product_in_the_gas_eV": {"r²SCAN+rVV10": 0.86, "rev-vdW-DF2": 1.02, "optB88-vdW": 0.65, "HSE06-D3(BJ)": 0.88, "ωB97M-V": 0.49, "spread": "0.53 eV (62%)"}, "desorption_barrier_of_the_by_product_eV": {"r²SCAN+rVV10": 0.28, "rev-vdW-DF2": 0.23, "optB88-vdW": 0.37, "HSE06-D3(BJ)": 0.29, "ωB97M-V": 0.31, "spread": "0.14 eV (50%)"}, "vibrations": "estimated", "log10_prefactor_per_second_at_250_C": 12.7, "notes_on_the_results": {"doubts": ["Its saddle wasn't followed down to the reactants and the products."]}}, "log10_rate_of_the_fastest_reaction_per_site_per_second": {"r²SCAN+rVV10": [-15.5, -12.7, -10.8], "rev-vdW-DF2": [-17.6, -14.4], "optB88-vdW": [-11.9, -9.8, -8.4], "HSE06-D3(BJ)": [-16.4, -13.5, -11.5], "ωB97M-V": [-12.8, -10.6, -9.0]}}}, "precursor_on_a_layer_with_one_molecule_missing": {"oxidised Co": {"cell": "1.40 nm², with 177 atoms in the slab and its layer, 1×1 k-points and a cutoff of 540 eV", "whole_molecule": {"held_by": "no bond or hydrogen bond, going by distances", "shortest_distances_Å": {"its H to the face's O": 2.4}, "height_of_its_Ru_above_the_undisturbed_layer's_highest_heavy_atom_Å": -1.5, "bader_charge_of_the_bound_molecule_e": -0.02, "binding_energy_eV": {"r²SCAN+rVV10": -0.97, "rev-vdW-DF2": -0.84, "HSE06-D3(BJ)": -0.98}, "vibrations": "estimated", "desorption": {"log10_prefactor_per_second_at_250_C": 17.6, "log10_rate_constant_per_second": {"r²SCAN+rVV10": [9.3, 10.6], "rev-vdW-DF2": [8.9, 10.6, 11.7], "optB88-vdW": [4.6, 7.1, 8.7], "HSE06-D3(BJ)": [7.2, 9.2, 10.5]}}}, "log10_rate_of_the_fastest_reaction_per_site_per_second": {"r²SCAN+rVV10": [-8.8, -8.4, -7.1], "rev-vdW-DF2": [-11.5, -9.7], "optB88-vdW": [-6.4, -7.6, -6.4], "HSE06-D3(BJ)": [-11.4, -9.3, -7.8]}, "other_reactions": [{"equation": "O–H* + Ru(tmm)(CO)₃ → O–Ru(CO)₃(tmm·H)*", "notes_on_the_results": {"doubts": ["At 250 °C its product mostly falls back.", "The search met a form of the layer that lies 0.25 eV below the one that it was given, and its energies count from that."]}}, {"equation": "[C₄H₉O₃P]* + Ru(tmm)(CO)₃ → [C₄H₉O₃P]Ru(tmm)(CO)₂* + CO, where the inhibitor's group is in square brackets", "doubts": ["Some of these results are doubtful; see the notes after them."], "r²SCAN+rVV10": {"top_eV": 1.07, "reaction_energy_with_the_by_product_in_the_gas_eV": 0.73}, "notes_on_the_results": {"doubts": ["Its saddle wasn't followed down to the reactants and the products.", "Other bonds changed too, or an inhibitor was pushed up, and the energies include that."]}}]}, "SiO₂": {"cell": "1.45 nm², with 165 atoms in the slab and its layer, 1×1 k-points and a cutoff of 540 eV", "not_searched": ["The products of loss of its CO to the gas didn't keep their bonds as DFT relaxed them."], "whole_molecule": {"held_by": "no bond or hydrogen bond, going by distances", "shortest_distances_Å": {"its O to an inhibitor's H": 2.55}, "height_of_its_Ru_above_the_undisturbed_layer's_highest_heavy_atom_Å": -2.1, "bader_charge_of_the_bound_molecule_e": 0.0, "binding_energy_eV": {"r²SCAN+rVV10": -0.7, "rev-vdW-DF2": -0.6, "optB88-vdW": -0.95, "HSE06-D3(BJ)": -0.71, "ωB97M-V": -0.81, "spread": "0.35 eV (50%)"}, "vibrations": "estimated", "desorption": {"log10_prefactor_per_second_at_250_C": 17.6, "log10_rate_constant_per_second": {"r²SCAN+rVV10": [10.5, 11.9, 12.8], "rev-vdW-DF2": [11.7, 12.9, "at once"], "optB88-vdW": [7.6, 9.5, 10.8], "HSE06-D3(BJ)": [10.4, 11.8, 12.7], "ωB97M-V": [9.2, 10.8, 11.9], "spread": [4.1, 3.4, null]}}}, "fastest_reaction_by_r²SCAN+rVV10_at_250_C": {"equation": "[C₄H₁₀O₃P]* + Ru(tmm)(CO)₃ → [C₄H₁₀O₃P]Ru(tmm)(CO)₂* + CO, where the inhibitor's group is in square brackets", "doubts": ["Some of these results are doubtful; see the notes after them."], "sort": "an attack at a lone pair of the inhibitor's O", "lengths_at_its_top_Å": {"Ru–C, parting": 2.69, "Ru–O, forming": 2.71}, "barrier_eV": {"r²SCAN+rVV10": 1.74, "rev-vdW-DF2": 1.69, "optB88-vdW": 1.64, "HSE06-D3(BJ)": 1.74, "ωB97M-V": 1.64, "spread": "0.10 eV (6%)"}, "top_eV": {"r²SCAN+rVV10": 1.03, "rev-vdW-DF2": 1.09, "optB88-vdW": 0.69, "HSE06-D3(BJ)": 1.03, "ωB97M-V": 0.83, "spread": "0.40 eV (39%)"}, "reaction_energy_with_the_by_product_in_the_gas_eV": {"r²SCAN+rVV10": 0.84, "rev-vdW-DF2": 0.89, "optB88-vdW": 0.55, "HSE06-D3(BJ)": 0.76, "ωB97M-V": 0.49, "spread": "0.40 eV (48%)"}, "desorption_barrier_of_the_by_product_eV": {"r²SCAN+rVV10": 0.23, "rev-vdW-DF2": 0.21, "optB88-vdW": 0.29, "HSE06-D3(BJ)": 0.24}, "vibrations": "estimated", "log10_prefactor_per_second_at_250_C": 13.1, "notes_on_the_results": {"doubts": ["Its saddle wasn't followed down to the reactants and the products."]}}, "log10_rate_of_the_fastest_reaction_per_site_per_second": {"r²SCAN+rVV10": [-13.5, -11.1, -9.4], "rev-vdW-DF2": [-14.2, -11.6, -9.8], "optB88-vdW": [-9.5, -7.8, -6.6], "HSE06-D3(BJ)": [-13.5, -11.0, -9.3], "ωB97M-V": [-11.1, -9.1, -7.7], "spread": [4.7, 3.8, 3.2]}, "other_reactions": [{"equation": "O–H* + Ru(tmm)(CO)₃ → O–Ru(CO)₃(tmm·H)*", "r²SCAN+rVV10": {"reaction_energy_eV": 0.03}, "notes_on_the_results": {"doubts": ["At 250 °C its product mostly falls back."]}}]}}, "comparison": {"about": "These are calculated steps on ideal slabs, and no forecast of whether or where a film grows, even where the methods agree. A rule that we built on such steps called 22 of 50 published cases of selective deposition rightly (44%), where always saying “no selectivity” gets 25. What follows comes from the same states as the rates above. The precursor's uptake is how often an empty site gains it for at least a second. Where the bound molecule stays that long, every collision is assumed to count, less any that a calculated saddle before that state turns back. Otherwise it's the collisions times the chance of its likeliest reaction that leaves its central atom there. It has a range where a product can fall back or carry that atom off, or where the whole molecule, if it ignored its neighbours, would fill most sites but leaves within a second, as the further step that uses that state up takes a second or no time. Where r²SCAN+rVV10 has a by-product leave within that second, its calculated exit is the further step, and gives no range. By our own criterion the inhibitor stays where a lone molecule takes the layer's form within 100 s at 100 Pa, and then can't return to the gas within a second. A form that loses an H to a metal, or an acidic one to a bare metallic nitride's N or a metal's adsorbed O (whose hop to the metal is assumed), stays instead unless it's over 0.2 eV uphill in free energy, with that H adsorbed or gone as H₂ at 0.1 Pa, and always where we lack the H's energy. The layer is then taken to be complete, unless heat removes one of its molecules, or takes one over the top of a scission on a metal (other than a β hydrogen's), within a second, which may only thin it, and the precursor then has no rate. Nor has it where a form that wouldn't last crosses such a top, or loses one of two fragments other than H, sooner than it returns to the gas. Otherwise, where no form stays the surface is taken to be clean, though a few molecules may still break there, and where only another form does, whose layer wasn't calculated, the precursor has no rate. A layer is full by our own cut-off on what a further molecule gains, and a missing molecule's site is as it was before the inhibitor came. Further bonds, cross-links and reactions of a molecule's leftover ligands are left out, and only a few sorts of loss were searched. A form that has given off a by-product is assumed not to return, though on a hydroxylated oxide it might, by taking a neighbouring OH's proton.", "the_inhibitor's_fate": {"oxidised Co": {"r²SCAN+rVV10": ["stays", "stays", "stays, but may thin as its last molecule goes back"], "rev-vdW-DF2": ["stays", "stays, but may thin as its last molecule goes back", "stays, but may thin as its last molecule goes back"], "optB88-vdW": ["stays", "stays, but may thin as its last molecule goes back", "stays, but may thin as its last molecule goes back"], "HSE06-D3(BJ)": ["stays", "stays", "stays, but may thin as its last molecule goes back"]}, "SiO₂": {"r²SCAN+rVV10": ["stays", "stays", "stays"], "rev-vdW-DF2": ["stays", "stays", "stays"], "optB88-vdW": ["stays", "stays", "stays"], "HSE06-D3(BJ)": ["stays", "stays", "stays"], "ωB97M-V": ["stays", "stays", "stays"]}}, "log10_of_the_precursor's_uptake_on_oxidised Co_over_that_on_SiO₂": {"without the inhibitor": {"r²SCAN+rVV10": ["-4.0 to -0.3", "-3.5 to 0.7", "-2.9 to 2.7"], "rev-vdW-DF2": ["-3.5 to -2.3", "-2.0 to -0.3", "-1.0 to 2.5"], "optB88-vdW": ["-6.5 to -3.0", "-4.4 to -0.6", "-3.0 to 1.7"], "HSE06-D3(BJ)": ["-7.6 to -2.9", "-5.3 to -0.7", "-3.7 to 1.7"], "spread": [4.1, 3.3, 2.7]}}, "at_250_C": {"the inhibitor": "By r²SCAN+rVV10, on oxidised Co the inhibitor stays, and on SiO₂ it stays.", "without the inhibitor": "By r²SCAN+rVV10, on oxidised Co the precursor is taken up by reacting (Ru(tmm)(CO)₃ → C₇H₅O₃Ru* + H*, by C–H scission, and then H₂O leaves to the gas, taking the face's OH with it), at about 10^-7 s⁻¹, or at about 10^-3 s⁻¹ if the product of another path (O–H* + Ru(tmm)(CO)₃ → O–Ru(CO)₃(tmm·H)*), which can fall back, is used up at once. On oxidised Co part of that reaction's way has no calculated top, so the rate may be too high. On oxidised Co that reaction may have an easier way than the one that is given, so the rate may be too low. On SiO₂ the precursor is taken up by reacting (O–H* + Ru(tmm)(CO)₃ → O–Ru(CO)₃(tmm·H)*), at about 10^-4 s⁻¹. Its calculated uptake is left undecided between the two by all 4 methods."}}, "run_times": {"about": "Measured hours of all the calculations that this pair draws on, most of which other records share. A card is a GPU.", "programs": ["dft", "dft", "PET-MAD-S 1.6.0", "PET-OMat-S 1.0.0", "simple-dftd3 1.7"], "r²SCAN+rVV10": {"core_hours": 2728.8, "card_hours": 2.27}, "rev-vdW-DF2": {"core_hours": 142.2}, "optB88-vdW": {"core_hours": 159.29}, "HSE06-D3(BJ)": {"core_hours": 1010.08, "card_hours": 0.5}, "ωB97M-V": {"core_hours": 8.09, "card_hours": 0.62}, "searches, and other runs": {"core_hours": 1232.69, "card_hours": 0.49}}}